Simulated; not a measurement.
{"formula": "Pt6Ag5", "space_group": "C2/m", "property": "relaxed structure and formation energy", "method": {"name": "r²SCAN", "program": "our DFT code", "known_error": "On alloys and other crystals with few anions or none in our tests, it missed measured formation enthalpies by 0.05 eV per atom and volumes by 1.5% on average. Its competing phases and elements may have used any of our builds. Put on one zero, their energies agreed within 0.13 meV per atom in nine of ten, but about one magnetic run in fifty ended in another state."}, "notes": ["A learned potential took the relaxation's first steps, and DFT finished it. No distortion of lower symmetry was looked for, except any that an order of spins or orbitals brings, so the crystal may be unstable against one.", "The values with spin–orbit coupling rest on a further run, with no atom moved. All the others leave it out. In our tests on six compounds, our DFT code and VASP differed by 0.01 eV per atom on average in the coupling's effect on the formation energy.", "The hull is built from a list of measured and predicted phases of these elements, in the same method. Most of those were relaxed by a learned potential and then loosely by DFT, which in a few left the potential's cell as it was.", "In our tests the cohesive energies of 22 transition metals missed by 0.4 eV per atom on average, and a compound carries its elements' errors in proportion.", "The states at the Fermi level are averaged over about 0.1 eV.", "A label such as Pt1 counts that element's sites, in the structure's order.", "The formation energy is relative to fcc Pt and fcc Ag.", "Our list of phases has no other structure of this formula, so none was compared."], "values": {"formation_energy_eV_per_atom": -0.036, "energy_above_hull_meV_per_atom": 38, "cohesive_energy_eV_per_atom": 4.44, "band_gap_eV": 0.0, "states_at_fermi_level_per_eV_per_atom": 0.62, "unenhanced_sommerfeld_coefficient_mJ_per_K2_per_mol_of_atoms": 1.47, "density_g_per_cm3": 16.09, "volume_Å3_per_atom": 16.04, "magnetic_order": "none", "formation_energy_with_spin_orbit_eV_per_atom": -0.024, "band_gap_with_spin_orbit_eV": 0.0, "states_at_fermi_level_with_spin_orbit_per_eV_per_atom": 0.62, "dimensions_of_bonding": 3, "is_polar": false, "nearest_neighbours_Å": {"Pt–Pt": 2.69, "Ag–Ag": 2.75, "Pt–Ag": 2.78}, "neighbours": {"Pt1": "8 Pt at 2.75 to 2.82 Å and 4 Ag (1 at 2.78, 2 at 2.91 and 1 at 2.97 Å) [cuboctahedron]", "Pt2": "7 Pt at 2.69 to 2.82 Å and 5 Ag (2 at 2.87 and 3 at 2.91 Å) [cuboctahedron]", "Pt3": "5 Pt (2 at 2.75, 2 at 2.79 and 1 at 2.81 Å) and 7 Ag at 2.81 to 2.94 Å [cuboctahedron]", "Ag1": "6 Ag (2 at 2.79 and 4 at 2.81 Å) and 6 Pt (4 at 2.81 and 2 at 2.97 Å) [cuboctahedron]", "Ag2": "5 Ag (1 at 2.75, 2 at 2.79 and 2 at 2.82 Å) and 7 Pt (4 at 2.87, 2 at 2.88 and 1 at 2.91 Å) [cuboctahedron]", "Ag3": "6 Pt (1 at 2.78, 4 at 2.91 and 1 at 2.94 Å) and 6 Ag (2 at 2.79, 2 at 2.81 and 2 at 2.82 Å) [cuboctahedron]"}, "lowest_mixture_of_other_formulas": [{"formula": "PtAg", "space_group": "R-3m", "share_of_atoms": 0.909, "formation_energy_eV_per_atom": -0.082, "structure_is_from": "the Materials Project"}, {"formula": "Pt", "share_of_atoms": 0.091}], "energy_above_that_mixture_meV_per_atom": 38}, "structure": {"cell": {"a": 14.903, "b": 2.789, "c": 8.51, "beta": 93.91}, "sites": [["Pt", "4i", 0.1875, 0, 0.901], ["Pt", "4i", 0.2731, 0, 0.3735], ["Pt", "4i", 0.4466, 0, 0.2647], ["Ag", "2a", 0, 0, 0], ["Ag", "4i", 0.0855, 0, 0.4482], ["Ag", "4i", 0.3652, 0, 0.82]], "relaxed_in": "r²SCAN", "before_relaxation": {"source": "a calculated one from the Alexandria database", "space_group": "C2/m", "cell": {"a": 15.016, "b": 2.802, "c": 8.641, "beta": 93.66}, "sites": [["Pt", "4i", 0.1876, 0, 0.9007], ["Pt", "4i", 0.2732, 0, 0.3735], ["Pt", "4i", 0.4464, 0, 0.2649], ["Ag", "2a", 0, 0, 0], ["Ag", "4i", 0.0857, 0, 0.4482], ["Ag", "4i", 0.3651, 0, 0.8202]]}}, "notes_on_the_results": {"notes": ["The relaxed crystal is itself among the listed phases, one from Alexandria.", "No lower state came from starting with parallel or opposed spins."]}, "run_times": {"relaxation_and_ground_state": ["The learned potential PET-MAD, first guess at the structure, which DFT may not use (11 atoms): 19 s on 4 vCPUs (AMD EPYC).", "Our DFT code, r²SCAN single point, 2 runs (11 atoms): 17 s (180 k-points, light settings) and 19 s (60 k-points, spin-polarised) on 4 vCPUs (Intel Xeon).", "Our DFT code, r²SCAN single point, 9 runs (11 atoms): from 6 s to 23 s (both of those: 180 k-points, spin-polarised, light settings) on 16 vCPUs, summing to 2.4 min.", "Our DFT code, r²SCAN relaxation (11 atoms, 240 k-points, 6 steps): 10 s on 16 vCPUs (AMD EPYC).", "Our DFT code, r²SCAN single point with band energies (11 atoms, 270 k-points, bands at 366 k-points): 14 s on 16 vCPUs (AMD EPYC).", "Our DFT code, r²SCAN single point with density of states (11 atoms, 144 k-points, 1,152-point k-mesh for the density of states): 16 s on 16 vCPUs (Intel Xeon).", "Our DFT code, r²SCAN+SOC single point with density of states (11 atoms, 144 k-points, 1,152-point k-mesh for the density of states): 80 s on 16 vCPUs (Intel Xeon).", "Together these used 74 vCPU-minutes."]}}